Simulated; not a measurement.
{"material": "amorphous Si₅₂La₃₅Al₁₃ oxynitride with 37% N", "nominal_atomic_percent": {"Al": 5.23, "La": 14.08, "N": 22.11, "O": 37.65, "Si": 20.92}, "how_its_cells_were_made": "The learned potential PET-MAD-S 1.6 cooled 6 melts of about 99 atoms (starting temperature 3800 to 4300 K) at 84 to 95 K/ps, with its pressure corrected to DFT's, to 45% of their starting temperature, and then to 300 K in a few ps. VASP, in r²SCAN+rVV10 without spin, then relaxed each glass's atoms and volume at 0 K. Springs kept the hot anions from pairing. So fast a quench leaves more disorder than a real glass has, and the composition may really crystallise or unmix.", "cell": "Number 1 of 6. One cell's values scatter about the glass's.", "atoms_in_the_cell": {"Al": 5, "La": 14, "N": 21, "O": 37, "Si": 20}, "structure": {"method": "A learned potential's quench, last relaxed in r²SCAN+rVV10 by our DFT code.", "cubic_cell_side_angstrom": 10.971, "positions_angstrom": {"Al": [[9.6, 8.28, 7.67], [1.17, 3.79, 7.24], [0.07, 8.71, 1.27], [6.89, 5.46, 0.95], [7.23, 9.31, 4.94]], "La": [[6.29, 4.36, 8.95], [9.66, 7.55, 3.8], [1.41, 1.76, 10.92], [2.69, 7.38, 8.03], [6.11, 5.7, 4.3], [3.52, 5.06, 0.7], [10.83, 4.33, 2.18], [5.85, 9.16, 2.02], [9.26, 0.69, 1.96], [9.1, 1.07, 8.9], [5.73, 2.4, 1.72], [2.37, 0.1, 3.07], [1.93, 0.51, 7.05], [5.04, 10.75, 10.04]], "N": [[4.16, 1.14, 7.92], [3.46, 2.25, 2.1], [3.22, 7.32, 1.5], [1.38, 8.99, 10.94], [4.05, 8.2, 9.96], [8.67, 3.93, 8.8], [2.16, 4.8, 5.99], [4.37, 3.83, 4.46], [4.51, 3.01, 10.09], [2.07, 2.06, 4.49], [10.18, 2.89, 4.03], [4.53, 7.95, 6.17], [9.56, 8.25, 10.88], [2.07, 4.51, 3.04], [4.45, 3.95, 7.42], [9.92, 2.47, 0.07], [8.31, 10.81, 5.0], [10.07, 5.31, 10.77], [5.77, 6.01, 10.64], [6.67, 8.78, 10.58], [0.29, 4.84, 8.39]], "O": [[6.05, 1.14, 5.86], [0.28, 8.46, 8.37], [8.11, 2.59, 5.73], [7.22, 1.7, 3.41], [0.46, 0.12, 9.43], [2.19, 2.76, 8.36], [5.89, 7.27, 8.34], [7.27, 8.27, 6.35], [9.17, 6.58, 7.79], [7.62, 3.97, 0.29], [3.06, 10.24, 5.43], [9.95, 8.88, 5.88], [5.78, 4.99, 2.22], [9.81, 9.46, 2.38], [7.3, 8.03, 3.69], [8.26, 6.36, 1.52], [1.96, 6.18, 9.95], [3.67, 9.98, 0.96], [8.22, 4.87, 4.23], [0.39, 2.42, 6.46], [5.69, 9.97, 7.6], [2.41, 9.69, 8.52], [0.61, 0.83, 1.81], [1.36, 4.08, 0.11], [0.09, 0.34, 4.78], [6.09, 0.23, 1.17], [6.76, 1.18, 8.48], [10.2, 0.14, 7.13], [8.58, 9.36, 8.63], [2.49, 6.85, 4.28], [5.63, 9.92, 4.56], [0.1, 5.77, 4.28], [9.71, 4.51, 6.32], [1.28, 8.76, 2.8], [3.81, 8.79, 3.52], [8.55, 10.74, 10.81], [10.76, 6.9, 1.71]], "Si": [[2.59, 7.81, 2.97], [3.71, 4.08, 5.95], [0.42, 2.04, 4.85], [8.32, 9.21, 10.25], [5.69, 0.69, 7.36], [9.11, 3.83, 10.46], [3.01, 3.13, 3.49], [9.63, 5.02, 7.87], [5.63, 7.55, 9.98], [9.08, 3.73, 5.04], [0.7, 5.16, 9.99], [1.67, 5.43, 4.43], [9.85, 10.54, 5.69], [9.54, 6.75, 0.57], [1.0, 9.55, 9.39], [3.86, 2.72, 8.54], [3.02, 8.56, 0.32], [5.86, 8.38, 7.13], [7.41, 1.33, 4.96], [4.24, 9.21, 5.08]]}}, "density": {"method": "The volume that VASP's r²SCAN+rVV10 gave after the learned potential's quench.", "known_error": "It was 4% from the measured density (root mean square) in 45 oxide glasses and dense films.", "g_per_cm3": 4.44}, "thermal_conductivity": {"method": "Calculated by the harmonic theory of Allen and Feldman, in r²SCAN+rVV10 without spin, by our plane-wave PAW DFT code. That relaxed the cell's atoms again at its volume, to 0.003 eV/Å, and found its force constants by perturbation theory, at 500 eV and Γ. They were interpolated to 4×4×4 wavevectors, with the long-ranged forces of the Born charges. A mode's diffusivity sums its couplings to the others by the heat flux, and we gave that sum's delta function a Gaussian's standard deviation of 1.4 meV, which is four spacings of the lower half of the modes. The modes have Bose–Einstein statistics, and the structure is frozen at every temperature. Anharmonicity, the long free paths of sound waves, any electrons' heat and a film's interfaces are left out.", "known_error": "It usually reads low, and it failed its check on films. For about 55 bulk oxide glasses at room temperature, it gave a median 0.8 of the measured value, and 0.65 to 1.1 for eight in ten. About a quarter of those were measured as diffusivities, which we multiplied by our own heat capacities. For 19 oxide and nitride films the median was 0.8 too, but that range was 0.5 to 1.6, and it predicted the changes between one laboratory's films no better than assuming none. In–Zn and In–Ga–Zn oxides read 0.45 to 0.75, and no oxide of Hf or Zr could be checked. Other temperatures are nearly unchecked, and the cold values can be much lower still, as Si₃N₄'s was at 100 K.", "at_300_k_w_per_m_k": 0.73, "along_x_y_and_z_at_300_k_w_per_m_k": [0.751, 0.698, 0.742], "by_temperature_w_per_m_k": {"100 K": 0.353, "150 K": 0.495, "200 K": 0.599, "250 K": 0.675, "300 K": 0.73, "400 K": 0.804, "500 K": 0.847, "600 K": 0.875}}, "dielectric_response": {"method": "Perturbation theory in r²SCAN+rVV10 by our DFT code, on a shifted 2×2×2 mesh, with the ions' part from the harmonic modes at Γ. One soft mode can dominate that part in a cell.", "known_error": "These weren't themselves checked against measurements. In 356 oxide cells both constants were a median 2% above those of a method in VASP, whose static constant erred by about 25% against measured oxides. That one was 1.6 to 1.8 times too high for five of nine films with much La or Zr, and only 0.4 to 0.6 of the four highest measured constants, those of Nb₂O₅, SrTa₂O₆, LaLuO₃ and a bismuth borate.", "electronic_dielectric_constant": 3.85, "static_dielectric_constant": 14.8, "mean_born_charges_e": {"Al": 2.83, "La": 3.99, "N": -2.51, "O": -2.16, "Si": 3.13}}, "run_times": ["r²SCAN+rVV10 relaxation, perturbation theory with a field and Allen–Feldman sums in our DFT code (97 atoms): 425 s on 16 vCPUs (AMD EPYC)."]}